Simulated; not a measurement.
{"step": "Co(CH2CHCH2)* + O* → Co* + CH2CHCH2O*", "face": "Co(0001)", "about": "Part of a network of reactions for the thermal atomic layer deposition of Co on itself. The slab was cut from the crystal at rev-vdW-DF2's lattice (a = 2.478, c = 4.003 Å), and is 6.0 Å thick, with its lowest 50% of atoms held. It's a magnet in rev-vdW-DF2, with up to 1.7 μB on an atom, and the learned potentials that proposed its structures take no spin. In rev-vdW-DF2's tests of this slab with Cl, CO and an adatom, a finer k-mesh than the energies' moved an energy of adsorption by up to 0.02 eV (1.2%), a wider cell (where the site was the same) by 0.01 eV (0.7%), and more held layers by 0.02 eV (0.9%), where the percentages are of those energies' mean size. r²SCAN+rVV10 makes the clean slab a stronger magnet than rev-vdW-DF2 does (1.80 μB an atom against 1.67), and can stand apart on it: counted from CH₄ and H₂, it puts a C atom 0.67 eV higher, against at most 0.13 on the pure metals without spin.", "method": "Plane-wave PAW DFT in our DFT code. rev-vdW-DF2 made the structures and vibrations, from starts that learned potentials proposed, and r²SCAN+rVV10, optB88-vdW and RPBE are single points on those structures. optB88-vdW is close kin to rev-vdW-DF2, so their agreement shows little, and RPBE has no dispersion, so it binds large fragments too weakly. A star marks what is adsorbed. Each fragment is alone in its cell on a clean face, where a film that grows is crowded and rough. Energies are electronic, with no zero-point energy unless they say so. The slab is Co64, with its lowest 32 atoms held, in a cell of 0.85 nm² by 22.5 Å, with a dipole correction. Its k-mesh is 2×2 shifted for structures and 3×3 shifted for energies, which are extrapolated from a Gaussian smearing of 0.2 eV. Each energy had a search for lower electronic states. rev-vdW-DF2's also tested for a magnet, and the other methods have spin only where it found one. Wavenumbers are with the slab held still, so by the reduced mass the stretch of a bond to one of its atoms is too low, by up to about half where that atom is much the lighter. Reactants and products are each at their lowest found, and apart, from runs that aren't among those timed here. Atoms count as bonded within 1.22 times the sum of their covalent radii plus 0.1 Å, and hollows of different stacking aren't told apart.", "search": "The learned potential PET-MAD began 64 scans, and refined the lowest, which it also tried at 24 other places. Another learned potential climbed from 32 copies of the lowest tops. DFT tried 3 of the lowest paths, and a lower one may exist. Moves between sites and conformers are taken to be faster than the step. One calculator jumped between all these structures, which is the likely cause of any warning on its trajectory's energy.", "known_errors": ["Against 15 barriers of small molecules on Ru, Rh, Ir and NiAl, derived from measurements (three are those of functionals that match molecular beams, one of them RPBE), the mean absolute error was 0.41 eV (46% of the mean size) in rev-vdW-DF2, 0.50 (55%) in r²SCAN+rVV10, 0.35 (39%) in optB88-vdW and 0.16 (18%) in RPBE. On average rev-vdW-DF2 put the 7 from the gas 0.56 eV (77%) too low, the 5 splittings on the surface 0.29 eV (31%) too low and the 3 recombinations 0.28 eV (22%) too high. In rev-vdW-DF2, 29 differences between them of over 0.2 eV (0.87 on average) were 58% off, and 86% had the right sign. So rev-vdW-DF2 missed our pass mark (0.2 eV and 25%, with differences under 50% off and 85% right in sign). RPBE met it. Trends between faces are barely tested. No measured case had a halogen, a precursor or a large ligand, or was on Mo or a silicide.", "In all 26 whole reactions that were checked against tabulated enthalpies (of metal halides, carbonyls and RuO₄), all four methods put the way from the gaseous precursor to the film too far uphill, by a mean 1.6 to 1.9 eV a molecule (47% to 57% of the mean size). Their spread doesn't show this error, and how it's shared among the steps is unknown.", "A random 162 steps were searched again on PET-MAD alone, about three times as hard and from another seed. In rev-vdW-DF2 its top was over 0.1 eV lower (about 14% of a typical barrier) in 24, and that much higher in 11. Only 10 of the lower ones were converged saddles that lead to the products, and those were at most 0.5 eV lower.", "As a test of the program alone, VASP made r²SCAN+rVV10 single points on the same structures for 1099 steps of smaller fragments without spin. Its barriers differed from our DFT code's by a mean 0.004 eV (0.6% of their mean size), and by at most 0.03."], "outcome": "The top is a saddle that was converged on DFT's forces, with a negative curvature along its mode. DFT relaxations from its two sides gave the structures before and after it. Those could stop at 0.05 eV/Å, so either may be a shelf and no true minimum. It's the highest point of a path of several stages, not all of which DFT followed.", "top_above_the_reactants_eV": {"rev-vdW-DF2": 1.56, "r²SCAN+rVV10": 1.64, "optB88-vdW": 1.57, "RPBE": 1.68, "range": "0.12 eV, 7% of their mean size (0.08 eV without RPBE)"}, "reaction_energy_eV": {"rev-vdW-DF2": 0.61, "r²SCAN+rVV10": 0.49, "optB88-vdW": 0.62, "RPBE": 0.65, "range": "0.16 eV, 27% of their mean size (0.13 eV without RPBE)", "signs": "agree"}, "rates": {"about": "By transition-state theory, at kT/h over the highest in free energy of the top and the two sides, with no tunnelling, diffusion or count of equivalent paths. Where two fragments meet, a constant is per site, and is to be multiplied by both coverages. The adsorbate's atoms vibrate harmonically on a rigid slab, with imaginary modes and those under 50 cm⁻¹ raised to that, which understates the entropy of what is loosely bound.", "°C": [200, 300, 400], "forward": {"rev-vdW-DF2_zero_point_change_to_the_top_eV": -0.01, "rev-vdW-DF2_prefactor_over_the_top_at_300_°C_per_s": "7.2e+12", "log10_rate_constant_per_s": {"rev-vdW-DF2": [-3.7, -0.8, 1.3], "r²SCAN+rVV10": [-4.6, -1.5, 0.7], "optB88-vdW": [-3.8, -0.9, 1.2], "RPBE": [-4.9, -1.8, 0.4], "range": [1.2, 1.0, 0.9], "range_without_RPBE": [0.9, 0.7, 0.6]}}, "backward": {"rev-vdW-DF2_zero_point_change_to_the_top_eV": -0.09, "rev-vdW-DF2_prefactor_over_the_top_at_300_°C_per_s": "1.4e+13", "log10_rate_constant_per_s": {"rev-vdW-DF2": [3.8, 5.5, 6.7], "r²SCAN+rVV10": [1.7, 3.8, 5.2], "optB88-vdW": [3.9, 5.6, 6.8], "RPBE": [3.1, 4.9, 6.2], "range": [2.2, 1.8, 1.6], "range_without_RPBE": [2.2, 1.8, 1.6]}}}, "in_rev-vdW-DF2": {"apart": {"Co(CH2CHCH2)*": "Co to 3 Co; C to 1 Co; C to 3 Co", "O*": "O to 3 Co", "Co*": "Co to 3 Co", "CH2CHCH2O*": "C to 3 Co; C to 1 Co; O to 3 Co"}, "along_the_path": {"before": {"eV_against_the_top_on_the_structures_mesh": -1.1, "parting_Co1–C7_Å": 2.01, "forming_C2–O10_Å": 2.79, "bonded": "Co to 3 Co; C to 1 Co; C to 2 Co; H to 1 Co; O to 3 Co"}, "top": {"eV_against_the_top_on_the_structures_mesh": 0.0, "parting_Co1–C7_Å": 1.97, "forming_C2–O10_Å": 1.89, "bonded": "Co to 3 Co; C to 2 Co; C to 1 Co; O to 3 Co"}, "after": {"eV_against_the_top_on_the_structures_mesh": -0.48, "parting_Co1–C7_Å": 2.02, "forming_C2–O10_Å": 1.45, "bonded": "Co to 4 Co; C to 1 Co (×2); O to 3 Co"}}, "at_the_top": {"bonds_to_the_slab_Å": {"Co1–Co(s)": [2.19, 2.23, 2.36], "C5–Co(s)": [2.27, 2.36], "C7–Co(s)": [2.3], "O10–Co(s)": [1.9, 1.9, 2.01]}, "own_bonds_Å": {"C2–C5": 1.44, "Co1–C7": 1.97, "C5–C7": 1.48}, "bader_charge_e": -0.89, "bader_charges_e": {"Co1": 0.2, "C2": 0.09, "C5": -0.19, "C7": -0.25, "O10": -0.92}, "work_function_eV": {"clean": 5.21, "with_it": 4.13}, "d_band_centre_of_the_bonded_atoms_when_clean_eV": -1.39, "moment_of_the_cell_μB": {"clean": 106.89, "with_it": 107.96}, "largest_move_of_a_slab_atom_Å": 0.17, "wavenumbers_cm-1": "425i 98 113 120 146 172 230 243 344 370 375 440 456 610 798 856 940 956 987 1060 1077 1166 1263 1350 1410 2662 2741 2965 3012 3096", "structure_Å": "Co1 0.00 0.00 1.71; C2 1.19 3.66 2.45; H3 1.69 3.10 3.24; H4 1.31 4.74 2.51; C5 -0.07 3.14 1.98; H6 -0.90 3.91 1.98; C7 -0.47 1.78 2.41; H8 -1.55 1.70 2.63; H9 0.14 1.44 3.28; O10 2.61 3.15 1.33; Co(s) -1.27 -0.42 -0.02; Co(s) 1.35 -0.40 -0.02; Co(s) -0.01 1.77 0.16; Co(s) -1.18 3.91 0.04; Co(s) 2.55 1.73 0.07; Co(s) 1.26 3.93 0.06; Co(s) 3.79 3.96 0.08"}}, "run_times": ["a search for a fragment's poses with the learned potential PET-MAD (73 atoms): 701 s on 16 vCPUs (Intel Xeon).", "a search for a step's saddles with the learned potential PET-MAD (74 atoms): 3,579 s on 16 vCPUs (AMD EPYC).", "rev-vdW-DF2 search for a saddle and its ends in our DFT code, with the learned potential PET-MAD choosing the steps (74 atoms): 3,583 s on 16 vCPUs (AMD EPYC).", "rev-vdW-DF2 relaxation of a slab in our DFT code (64 atoms): 82 s on 16 vCPUs (Intel Xeon).", "rev-vdW-DF2 single point on a slab in our DFT code, with a search for lower electronic states, 3 runs (64 to 74 atoms): 136 to 294 s each on 16 vCPUs (AMD EPYC, Intel Xeon).", "r²SCAN+rVV10 single point on a slab in our DFT code, with a search for lower electronic states, 2 runs (64 to 74 atoms): 241 to 347 s each on 16 vCPUs (AMD EPYC).", "optB88-vdW single point on a slab in our DFT code, with a search for lower electronic states, 2 runs (64 to 74 atoms): 277 to 545 s each on 16 vCPUs (Intel Xeon).", "RPBE single point on a slab in our DFT code, with a search for lower electronic states, 2 runs (64 to 74 atoms): 124 to 260 s each on 16 vCPUs (AMD EPYC, Intel Xeon).", "searches for saddles and their ends with a learned potential, and not DFT (74 atoms): 20 s on one shared H100.", "rev-vdW-DF2 force constants of an adsorbate by finite differences in our DFT code, 2 runs (74 atoms): 538 to 1,020 s each on 16 vCPUs (AMD EPYC, Intel Xeon)."]}